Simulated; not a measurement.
{"formula": "Ti3NbIr", "space_group": "P-1", "property": "optical response and colour of a metal", "method": {"name": "r²SCAN", "program": "dft", "known_error": "In our tests on 21 metals, its reflectance near 633 nm missed the measured one by 4 percentage points in the median, but by 19 to 28 in copper, TiN and AuAl₂, and in an earlier test by 38 in VN."}, "notes": ["The spectrum is that of independent particles, without local fields or spin–orbit coupling. The free electrons' damping isn't calculated, but taken as 0.1 eV. The transitions between bands are smeared by 0.1 eV, and their lifetimes, which would smooth peaks and dips, are left out.", "A reflectance is a flat surface's at normal incidence, and the colour is that of its mirror reflection in daylight. They and ε are means over polarisations. The film is free-standing and has that mean ε, and the sunlight is AM1.5G. The sphere is far smaller than the wavelength, and a value for a range is a mean over photon energy.", "The lowest plasmon is taken as the first energy at which ε₁ rises through zero with an ε₂ under 2, or under 5 if that zero is sharp. The strongest peak of energy loss can lie far higher. Over 8 eV ε₁ often grazes zero, so the plasmon can be many eV wide, and another zero could have counted. Its energy hasn't been tested against measurement."], "values": {"unscreened_plasma_energy_of_free_electrons_eV": 3.23, "least_unscreened_plasma_energy_over_polarisations_eV": 2.81, "polarisation_of_plasmon_and_onset": "in the direction in which the crystal conducts best", "lowest_plasmon_eV": 13.39, "interband_onset_eV": null, "reflectance_percent": {"450 nm": 54, "550 nm": 59, "633 nm": 60, "650 nm": 60}, "permittivity_at_633_nm": {"ε1": -1.7, "ε2": 28}, "interband_ε2": {"0.5 eV": 105, "0.75 eV": 63, "1 eV": 45, "1.25 eV": 37, "1.5 eV": 35, "2 eV": 27, "3 eV": 18, "5 eV": 11}, "plasmonic_quality_−ε1/ε2_at_633_nm": 0.06, "colour_CIELAB": {"L*": 81, "a*": -1, "b*": 5, "C*": 5}, "sunlight_absorbed_by_an_opaque_piece_percent": 38, "daylight_through_a_10_nm_film_percent": 17, "width_of_hyperbolic_range_eV": 0.0, "absorption_of_a_small_sphere_in_water_um2_per_um3": {"400 to 700 nm": 12, "700 to 1350 nm": 4.0}, "mean_interband_ε2_from_800_to_2500_nm": 52}, "structure": {"cell": {"a": 5.264, "b": 5.262, "c": 6.974, "alpha": 78.82, "beta": 68.7, "gamma": 63.99}, "sites": [["Ti", "2i", 0.2333, 0.4792, 0.1099], ["Ti", "2i", 0.2398, 0.2412, 0.5022], ["Ti", "2i", 0.2653, 0.0432, 0.9035], ["Nb", "2i", 0.2483, 0.649, 0.7028], ["Ir", "2i", 0.2544, 0.8508, 0.295]], "relaxed_in": "r²SCAN", "starting_structure": "a calculated one from the Alexandria database"}, "ground_state": {"method": "r²SCAN", "program": "dft", "energy_above_hull_meV_per_atom": 63, "magnetic_order": "none"}, "notes_on_the_results": {"notes": ["The free electrons' plasma energy is 3.23 eV (3.7 at 57° from a, 3.1 at 31° from c and 2.8 at 32° from b). The plasmon is given for light polarised in the direction in which the crystal conducts best. That polarisation's ε₁ first rises through zero at 2.72 eV, but with an ε₂ of 17 that is too damped to count as a plasmon. The lowest zero that is sharp, or has little loss, is the plasmon at 13.39 eV.", "For light polarised in the direction in which the crystal conducts best, the ε₂ of the transitions between bands is already over 1 at 0.3 eV, the lowest energy that is looked at, so no onset is given. A clear window, in which it stays under 1 just above the plasmon, is looked for only where the plasmon lies under 5 eV.", "At 633 nm, by axis, ε is −5.7 + 28i at 61° from a, −1.1 + 26i at 32° from c and 1.7 + 29i at 27° from b. Depending on the polarisation, the reflectance runs from 59 to 63%, a contrast of 4 points.", "The absorption of a small sphere of it in water has no strong, clear peak between 0.5 and 5 eV, but rises to 46 μm² per μm³ by 5 eV. The sphere's plasmon needs ε₁ near −3.5 and a small ε₂.", "From 2.63 eV to 3.79 eV, ε₁ is negative for one polarisation and positive for another, and that is the widest of several such stretches. But to count as hyperbolic it has to be larger in size than ε₂ in both, and no such range is 0.05 eV wide. Within that stretch it comes nearest at 3.00 eV, where ε is −2.2 + 16i at 42° from c and 2.0 + 20i at 29° from b."]}, "run_times": {"this_property": ["r²SCAN single point with independent-particle optics (10 atoms, 384 k-points, 167 bands, k·p interpolation between the k-points): 71 s on 16 vCPUs (AMD EPYC)."]}}